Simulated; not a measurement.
{"title": "Ligand's decomposition on a metal, on bare Mo(110): first Cp is adsorbed alone; and in this step it breaks at its C–H bond", "sort": "ligand's decomposition on a metal", "process": "Steps of this sort occur in chemical vapour and atomic layer deposition. These molecules and this surface are one of many combinations that were calculated for comparison, and need not be a working process.", "equation": "C₅H₅* → C₅H₄* + H*", "notation": "A star marks what is bound to the surface.", "surface": "bare Mo(110), carrying the product of CpH → C₅H₅* + H", "molecules": ["CpH, cyclopentadiene"], "series": [{"series": "on several surfaces: first Cp is adsorbed alone; and in this step it breaks at its C–H bond", "what_changes": "the surface", "here": "bare Mo(110)"}, {"series": "on bare Mo(110): first L is adsorbed alone; and in this step it breaks at its C–H bond", "what_changes": "the ligand L", "here": "Cp"}], "method": {"slab": "The slab was cut from the bulk crystal, with 4 atomic layers. The lowest 2 are held at the bulk's places. The cell has r²SCAN+rVV10's own lattice constants. For this record DFT relaxed all but the 32 held atoms of the slab's 74 (Mo₆₄C₅H₅), in a periodic cell of 10.89 by 10.89 Å at 109° (1.12 nm²) that is 22.5 Å high.", "dft": "Plane-wave PAW DFT in our DFT code, with a cutoff of 510 eV (around which the plane waves fade out), a 3×3 mesh of k-points centred on Γ, Gaussian smearing of 0.2 eV and a dipole correction. Structures were converged on r²SCAN+rVV10's own forces, to 0.03 eV/Å unless a doubt says otherwise, by our optimiser, in which a learned potential only chooses the next point. Each energy is then a single point with a search for lower electronic states, magnetic ones included. The values in rev-vdW-DF2 and RPBE are such single points on r²SCAN+rVV10's structures, and not those methods' own minima or saddles. RPBE has no dispersion term, so can put a state that dispersion binds, as it does a large adsorbed molecule, far too high.", "search": "Paths were searched with the potential PET-MAD (PET-MAD-S 1.6, learned from r²SCAN without spin), with D3(BJ) added. From 6 choices of reacting atoms it relaxed 223 poses with the bonds half made, tried to climb from 8 of them to saddles, and drove the bonds from 20 other starts, and found 20 paths, repeats included. The choices were of these sorts: with the ligand's H brought to a Mo atom bonded to two C and ten Mo; with the ligand's H brought to a Mo atom bonded to ten Mo; with the ligand's H brought to a Mo atom bonded to three C and ten Mo. A second learned potential made 128 further searches for saddles. 9 of the lowest paths were then tried in DFT. The record gives one that runs downhill from the gas if there is one, and otherwise the lowest, preferring those without side reactions. Each saddle has a negative curvature in DFT, and was followed down on both sides. A lower path, or another reaction altogether, may exist.", "zero_point_terms": "They are harmonic, from the vibrations of 14 atoms at and around the reacting bonds, with all the others held. Each is for r²SCAN+rVV10's own states, and needn't suit a method whose value is between others.", "warnings": "The optimiser's points go through the program's interface for dynamics, which can warn of a trajectory's energy whenever the search jumps to an unrelated structure. A real change of electronic state at a given structure shows against its single point, and is then listed as a doubt."}, "known_errors": ["This sort of step passed our check against measurements. Against 3 measured barriers to breaking a C–H bond of an alkyl or of formate, on Cu and Al, with zero-point terms added, r²SCAN+rVV10 was off by 0.17 eV on average (16% of their mean size), and too low in each. On the same structures the error was 0.20 eV (19%) in rev-vdW-DF2, 0.23 eV (22%) in RPBE. Of 2 differences over 0.3 eV between those cases, r²SCAN+rVV10 had the right sign in 2, and was off by 0.21 eV (30%) on average. One reference rests on a desorption peak with an assumed prefactor, and no other bond or metal was checked.", "In 97 random steps of this kind, searched with one potential, a second search with twice the tries found a path more than 0.1 eV lower, or one with no barrier, in 16, where barriers averaged 0.9 eV. Three slower ones hadn't ended, and neither search can find a mechanism that wasn't among its routes.", "On our structures, mostly of non-metals, VASP's single points repeated 133 of r²SCAN+rVV10's barriers to 0.008 eV on average (1% of their mean size), and 159 reaction energies to 0.012 eV (1%). A finer k-mesh moved such values by under 0.01 eV on average (under 1%), and by 0.17 eV at most.", "Energies are electronic ones, extrapolated to no smearing, with no zero-point, thermal or entropy terms and no spin–orbit coupling. They hold for this slab and coverage, and the slab's size wasn't varied for this case."], "reacting_bonds": {"site_and_mechanism": "with the ligand's H brought to a Mo atom bonded to two C and ten Mo", "bonds_to_break": ["C68–H73"], "pairs_that_the_search_drew_together": ["H73–Mo49"], "bonds_free_to_break_or_stay": ["C65–Mo52", "C65–Mo56", "C66–Mo52", "C67–Mo49", "C67–Mo52", "C68–Mo49", "C68–Mo53", "C69–Mo53", "C69–Mo56"]}, "outcome": "One saddle was found on the path.", "values": [{"quantity": "barrier", "definition": "The energy of the saddle less that of the surface before the step. The path itself starts 0.21 eV above the latter, and no barrier between those two was calculated.", "eV": {"r²SCAN+rVV10": 0.88, "rev-vdW-DF2": 0.87, "RPBE": 0.87}, "agreement": "The slab's 2 methods with dispersion span 0.01 eV, or 1% of r²SCAN+rVV10's value.", "zero_point_term_to_add_eV": {"r²SCAN+rVV10": -0.15}}, {"quantity": "reverse barrier", "definition": "The energy of the saddle less that of the path's end.", "eV": {"r²SCAN+rVV10": 0.97, "rev-vdW-DF2": 0.86, "RPBE": 0.84}, "agreement": "The slab's 2 methods with dispersion span 0.11 eV, or 11% of r²SCAN+rVV10's value.", "zero_point_term_to_add_eV": {"r²SCAN+rVV10": -0.05}}, {"quantity": "reaction energy", "definition": "The energy of the path's end less that of the surface before the step. It's negative where the step releases energy. The product is the minimum in which this path ends, and may not be the lowest.", "eV": {"r²SCAN+rVV10": -0.09, "rev-vdW-DF2": 0.01, "RPBE": 0.03}, "agreement": "The slab's 2 methods with dispersion lie on both sides of zero, and span 0.10 eV.", "zero_point_term_to_add_eV": {"r²SCAN+rVV10": -0.1}}, {"quantity": "reaction energy to the lowest product found", "definition": "The same equation's energy, to the lowest product of a separate search over sites and conformers, which a learned potential proposed and DFT relaxed. No path to that product was calculated. This case's series take this value. Its route or site, before it relaxed: with the ligand's H brought to a Mo atom bonded to ten Mo. In it C65 is bonded to H70, C69, C66, Mo53 and Mo56; C66 is bonded to C67, C65, Mo52 and Mo53; C67 is bonded to H72, C68, C66, Mo53 and Mo49; C68 is bonded to H73, C69, C67 and Mo53; C69 is bonded to H74, C68, C65 and Mo53; H71 is bonded to Mo51, Mo52 and Mo63.", "eV": {"r²SCAN+rVV10": -0.38, "rev-vdW-DF2": -0.27, "RPBE": -0.22}, "agreement": "The slab's 2 methods with dispersion agree on the sign, and span 0.11 eV, or 29% of r²SCAN+rVV10's value. RPBE, without dispersion, has the same sign as r²SCAN+rVV10."}], "rate_constants": {"about": "log₁₀ of rates in s⁻¹ over one saddle at one site, by harmonic transition-state theory. Each takes its method's energies, and r²SCAN+rVV10's quantum vibrations of the atoms that the zero-point terms cover, with those under 50 cm⁻¹ raised to that. The spread is that of the methods with dispersion. It isn't the whole error, since tunnelling, other paths, anharmonic motion and the other atoms' entropy are left out. None is given where a barrier is too low for the theory, or from a molecule that the method binds by under 3kT. They haven't been checked against measurements, and aren't rates of growth or etching.", "tables": [{"of": "From the surface before the step over the saddle.", "rates": [{"celsius": 100, "log10_per_second": {"r²SCAN+rVV10": 3.2, "rev-vdW-DF2": 3.3, "RPBE": 3.3}, "spread_in_decades": 0.1}, {"celsius": 200, "log10_per_second": {"r²SCAN+rVV10": 5.4, "rev-vdW-DF2": 5.5, "RPBE": 5.5}, "spread_in_decades": 0.1}, {"celsius": 300, "log10_per_second": {"r²SCAN+rVV10": 6.8, "rev-vdW-DF2": 6.9, "RPBE": 6.9}, "spread_in_decades": 0.1}, {"celsius": 400, "log10_per_second": {"r²SCAN+rVV10": 7.8, "rev-vdW-DF2": 7.9, "RPBE": 7.9}, "spread_in_decades": 0.1}]}, {"of": "Backwards from the path's end over the saddle.", "rates": [{"celsius": 100, "log10_per_second": {"r²SCAN+rVV10": 0.5, "rev-vdW-DF2": 2.0, "RPBE": 2.2}, "spread_in_decades": 1.5}, {"celsius": 200, "log10_per_second": {"r²SCAN+rVV10": 3.2, "rev-vdW-DF2": 4.4, "RPBE": 4.6}, "spread_in_decades": 1.2}, {"celsius": 300, "log10_per_second": {"r²SCAN+rVV10": 5.0, "rev-vdW-DF2": 6.0, "RPBE": 6.1}, "spread_in_decades": 1.0}, {"celsius": 400, "log10_per_second": {"r²SCAN+rVV10": 6.3, "rev-vdW-DF2": 7.1, "RPBE": 7.2}, "spread_in_decades": 0.8}]}]}, "states": {"about": "All of these are r²SCAN+rVV10's, unless a key names another method. An atom's number is its place in the cell, and a bonded neighbour is any atom within about 1.3 times the sum of the covalent radii, which at a saddle can be a mere contact. Energies count from the surface before the step, with any arriving gas far away. An imaginary wavenumber is from DFT's curvature along a direction that the optimiser's model gave, so its size is a lower limit. Stiff vibrations are the harmonic ones above 1300 cm⁻¹, of the atoms around the reacting bonds alone. A d band's centre is taken from 10 eV below the Fermi level to 5 eV above. The dipole is the whole cell's, and is positive where its positive end is on top.", "in_order": [{"state": "the surface before the step", "is": "a minimum", "energy_eV": 0.0, "lengths_Å": {"C68–H73": 1.08, "H73–Mo49": 3.05, "C65–Mo52": 2.54, "C65–Mo56": 2.4, "C66–Mo52": 2.24, "C67–Mo49": 2.4, "C67–Mo52": 2.54, "C68–Mo49": 2.51, "C68–Mo53": 2.34, "C69–Mo53": 2.34, "C69–Mo56": 2.51}, "stiff_vibrations_per_cm": [1350, 1356, 3117, 3119, 3129, 3137, 3204], "bonded_neighbours_Å": {"Mo49": "C67 2.40, C68 2.51, 10 Mo at 2.67 to 3.21", "Mo52": "C66 2.24, C67 2.54, C65 2.54, 10 Mo at 2.71 to 3.18", "Mo53": "C69 2.34, C68 2.34, 10 Mo at 2.64 to 3.18", "Mo56": "C65 2.40, C69 2.51, 10 Mo at 2.67 to 3.21", "C65": "H70 1.09, C66 1.44, C69 1.48, Mo56 2.40, Mo52 2.54", "C66": "H71 1.08, C65 1.44, C67 1.44, Mo52 2.24", "C67": "H72 1.09, C66 1.44, C68 1.48, Mo49 2.40, Mo52 2.54", "C68": "H73 1.08, C67 1.48, C69 1.50, Mo53 2.34, Mo49 2.51", "C69": "H74 1.08, C65 1.48, C68 1.50, Mo53 2.34, Mo56 2.51", "H73": "C68 1.08"}, "bader_charges_e": {"Mo49": 0.21, "Mo52": 0.28, "Mo53": 0.27, "Mo56": 0.21, "C65": -0.26, "C66": -0.18, "C67": -0.26, "C68": -0.28, "C69": -0.28, "H73": 0.05}, "work_function_eV": 4.04, "d_band_centres_from_the_fermi_level_eV": {"Mo49": -0.41, "Mo52": -0.37, "Mo53": -0.4, "Mo56": -0.41}, "dipole_e_Å": 0.49}, {"state": "the path's start", "is": "a minimum", "energy_eV": 0.21, "lengths_Å": {"C68–H73": 1.1, "H73–Mo49": 2.28, "C65–Mo52": 2.38, "C65–Mo56": 2.91, "C66–Mo52": 2.32, "C67–Mo49": 3.46, "C67–Mo52": 2.26, "C68–Mo49": 2.56, "C68–Mo53": 3.43, "C69–Mo53": 2.84, "C69–Mo56": 3.15}, "other_bonds_since_the_reactants": "Mo52–C68 and Mo52–C69 formed"}, {"state": "the saddle", "is": "a saddle", "energy_eV": 0.88, "lengths_Å": {"C68–H73": 1.61, "H73–Mo49": 1.81, "C65–Mo52": 2.4, "C65–Mo56": 3.09, "C66–Mo52": 2.35, "C67–Mo49": 3.14, "C67–Mo52": 2.25, "C68–Mo49": 2.15, "C68–Mo53": 3.14, "C69–Mo53": 2.64, "C69–Mo56": 3.14}, "imaginary_wavenumber_per_cm": 1115, "stiff_vibrations_per_cm": [1303, 1371, 1398, 1623, 2916, 2997, 3177, 3210], "bonded_neighbours_Å": {"Mo49": "H73 1.81, C68 2.15, 10 Mo at 2.63 to 3.19", "Mo52": "C68 2.22, C67 2.25, C69 2.34, C66 2.35, C65 2.40, 10 Mo at 2.78 to 3.34", "Mo53": "10 Mo at 2.63 to 3.18, C69 2.64", "Mo56": "10 Mo at 2.62 to 3.16", "C65": "H70 1.08, C66 1.42, C69 1.43, Mo52 2.40", "C66": "H71 1.08, C65 1.42, C67 1.44, Mo52 2.35", "C67": "H72 1.10, C66 1.44, C68 1.45, Mo52 2.25", "C68": "C69 1.44, C67 1.45, Mo49 2.15, Mo52 2.22", "C69": "H74 1.10, C65 1.43, C68 1.44, Mo52 2.34, Mo53 2.64", "H73": "Mo49 1.81"}, "bader_charges_e": {"Mo49": 0.26, "Mo52": 0.43, "Mo53": 0.02, "Mo56": -0.01, "C65": -0.15, "C66": -0.13, "C67": -0.22, "C68": -0.34, "C69": -0.24, "H73": -0.12}, "work_function_eV": 4.06, "dipole_e_Å": 0.48, "other_bonds_since_the_reactants": "Mo52–C68 formed"}, {"state": "the path's end", "is": "a minimum", "energy_eV": -0.09, "lengths_Å": {"C68–H73": 2.89, "H73–Mo49": 1.91, "C65–Mo52": 2.41, "C65–Mo56": 3.0, "C66–Mo52": 2.36, "C67–Mo49": 3.11, "C67–Mo52": 2.24, "C68–Mo49": 2.16, "C68–Mo53": 3.03, "C69–Mo53": 2.65, "C69–Mo56": 2.94}, "stiff_vibrations_per_cm": [1368, 1396, 2923, 3008, 3173, 3200], "bonded_neighbours_Å": {"Mo49": "H73 1.91, C68 2.16, 10 Mo at 2.65 to 3.20", "Mo52": "C68 2.21, C67 2.24, C69 2.34, C66 2.36, C65 2.41, 10 Mo at 2.74 to 3.28", "Mo53": "10 Mo at 2.63 to 3.21, C69 2.65", "Mo56": "10 Mo at 2.62 to 3.17", "C65": "H70 1.08, C66 1.42, C69 1.44, Mo52 2.41", "C66": "H71 1.08, C65 1.42, C67 1.44, Mo52 2.36", "C67": "H72 1.10, C66 1.44, C68 1.45, Mo52 2.24", "C68": "C69 1.45, C67 1.45, Mo49 2.16, Mo52 2.21", "C69": "H74 1.10, C65 1.44, C68 1.45, Mo52 2.34, Mo53 2.65", "H73": "Mo49 1.91, Mo50 2.01, Mo61 2.03"}, "bader_charges_e": {"Mo49": 0.47, "Mo52": 0.42, "Mo53": 0.03, "Mo56": 0.01, "C65": -0.16, "C66": -0.14, "C67": -0.23, "C68": -0.4, "C69": -0.28, "H73": -0.47}, "work_function_eV": 4.15, "dipole_e_Å": 0.42, "other_bonds_since_the_reactants": "Mo50–H73, Mo52–C68, Mo52–C69 and Mo61–H73 formed"}]}, "structures": {"about": "Positions in Å of the reacting groups and the atoms that hold them, with the vacuum along +z. The slab is periodic in its plane, so two bonded atoms may be printed a cell apart. The minima and saddles are r²SCAN+rVV10's.", "the path's start": "Mo49 3.55 5.17 12.58; Mo50 2.71 7.70 12.60; Mo52 4.55 2.59 12.96; Mo53 6.36 5.14 12.54; Mo56 7.31 2.51 12.58; Mo61 0.87 5.15 12.58; C65 5.72 2.33 15.01; C66 4.47 1.65 15.08; C67 3.42 2.61 14.92; C68 4.05 3.90 14.75; C69 5.47 3.72 14.83; H70 6.70 1.88 15.17; H71 4.34 0.60 15.33; H72 2.36 2.45 15.12; H73 3.53 4.87 14.84; H74 6.21 4.52 14.94", "the saddle": "Mo49 3.52 5.21 12.63; Mo50 2.70 7.70 12.64; Mo52 4.56 2.55 12.95; Mo53 6.37 5.13 12.56; Mo56 7.32 2.50 12.58; Mo61 0.87 5.15 12.58; C65 5.57 2.51 15.12; C66 4.27 1.94 15.20; C67 3.32 2.93 14.79; C68 4.05 4.14 14.42; C69 5.44 3.86 14.68; H70 6.49 2.02 15.42; H71 4.04 0.95 15.56; H72 2.23 2.87 14.91; H73 3.40 5.61 14.39; H74 6.24 4.62 14.77", "the path's end": "Mo49 3.56 5.20 12.68; Mo50 2.71 7.72 12.62; Mo52 4.56 2.51 12.89; Mo53 6.36 5.14 12.57; Mo56 7.32 2.51 12.57; Mo61 0.88 5.16 12.60; C65 5.62 2.31 15.04; C66 4.29 1.83 15.13; C67 3.41 2.91 14.77; C68 4.20 4.08 14.41; C69 5.57 3.69 14.63; H70 6.51 1.75 15.32; H71 4.00 0.85 15.49; H72 2.33 2.90 14.92; H73 2.26 6.12 13.75; H74 6.43 4.37 14.75"}, "run_times": ["search for the lowest product with the learned potential PET-MAD and D3(BJ), 2 runs (74 to 75 atoms): 205 to 242 s each on 16 vCPUs (Intel Xeon).", "first guesses at the step's saddles with the learned potential PET-MAD and D3(BJ), 2 runs (74 to 75 atoms): 172 to 179 s each on 16 vCPUs (AMD EPYC, Intel Xeon).", "relaxations with a learned potential, and not DFT, 2 runs (74 atoms): 17 to 30 s each on one shared H100.", "checks of the proposed structures with the learned potential PET-MAD and D3(BJ), 3 runs (74 to 75 atoms): 27 to 55 s each on 8 vCPUs (AMD EPYC, Intel Xeon).", "r²SCAN+rVV10 relaxation in our DFT code, with the learned potential PET-MAD choosing the steps, 10 runs (64 to 74 atoms): 86 to 284 s each on 16 vCPUs (AMD EPYC, Intel Xeon).", "r²SCAN+rVV10 single point in our DFT code, with a search for lower electronic states, 13 runs (64 to 74 atoms): 429 to 2,612 s each on 16 vCPUs (AMD EPYC, Intel Xeon).", "r²SCAN+rVV10 relaxation of a molecule in our DFT code, with the learned potential PET-MAD choosing the steps (11 atoms): 28 s on 8 vCPUs (AMD EPYC).", "r²SCAN+rVV10 single point of a molecule in our DFT code, with a search for lower electronic states (11 atoms): 58 s on 8 vCPUs (AMD EPYC).", "search for the step's paths with the learned potential PET-MAD and D3(BJ) (74 atoms): 1,431 s on 16 vCPUs (AMD EPYC).", "searches for saddles and their ends with a learned potential, and not DFT, 3 runs (74 atoms): 3 to 173 s each on one shared H100.", "turning groups about their bonds, with no energies: 1 s on 4 vCPUs (AMD EPYC).", "r²SCAN+rVV10 search for saddles and their ends in our DFT code, with the learned potential PET-MAD choosing the steps (74 atoms): 3,140 s on 16 vCPUs (AMD EPYC).", "rev-vdW-DF2 single point in our DFT code, with a search for lower electronic states, 2 runs (74 atoms): 321 to 489 s each on 16 vCPUs (AMD EPYC, Intel Xeon).", "RPBE single point in our DFT code, with a search for lower electronic states, 2 runs (74 atoms): 288 to 595 s each on 16 vCPUs (AMD EPYC).", "rev-vdW-DF2 single points on 2 structures in our DFT code, with a search for lower electronic states (74 atoms): 1,055 s on 16 vCPUs (Intel Xeon).", "RPBE single points on 2 structures in our DFT code, with a search for lower electronic states (74 atoms): 2,092 s on 16 vCPUs (Intel Xeon).", "r²SCAN+rVV10 force constants by finite differences in our DFT code, 3 runs (74 atoms): 2,265 to 5,784 s each on 16 vCPUs (AMD EPYC, Intel Xeon)."]}